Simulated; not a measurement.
{"formula": "Ca8Sn2Ge", "space_group": "C2/m", "property": "plasma frequency and Fermi velocity", "method": {"name": "r²SCAN", "program": "The DFT code and BoltzTraP2 26.3.1", "known_error": "In our tests on 28 metals, its plasma frequencies missed the measured ones by 13% in the median and were mostly too high, most of all in the magnets Fe and FeSn, at 1.7 and 2.6 times the measured."}, "notes": ["BoltzTraP2 interpolated the bands from 1256 irreducible k-points. The sums over the Fermi surface are at 300 K, without spin–orbit coupling. The plasma frequency is Drude's, unscreened. All electrons are taken to have one mean free path λ, which isn't calculated. Correlations that make electrons heavier are left out.", "These are the figures of the magnetic order that is given, and can change much with that order."], "caution": "The crystal's structure or ground state is in some doubt; see the notes after the results.", "values": {"plasma_frequency_eV": 1.82, "rms_fermi_velocity_1e5_m_per_s": 2.85, "resistivity_times_mean_free_path_1e-16_ohm_m2": 46.4, "lowest_plasma_frequency_eV": 1.37, "highest_plasma_frequency_eV": 2.35, "resistivity_times_mean_free_path_along_best_axis_1e-16_ohm_m2": 30.9, "resistivity_times_mean_free_path_along_worst_axis_1e-16_ohm_m2": 71.4, "spin_polarisation_of_current_percent": 26}, "structure": {"cell": {"a": 20.432, "b": 5.162, "c": 7.039, "beta": 105.85}, "sites": [["Ca", "4i", 0.092, 0, 0.4361], ["Ca", "4i", 0.1532, 0, 0.9786], ["Ca", "4i", 0.2769, 0, 0.6858], ["Ca", "4i", 0.4705, 0, 0.2034], ["Sn", "4i", 0.3201, 0, 0.2731], ["Ge", "2a", 0, 0, 0]], "relaxed_in": "r²SCAN", "starting_structure": "a calculated one from the Alexandria database"}, "ground_state": {"method": "r²SCAN", "program": "dft", "energy_above_hull_meV_per_atom": 93, "magnetic_order": "ferromagnetic", "kind_of_order_is_decided_in_this_method": false}, "notes_on_the_results": {"notes": ["The plasma frequency is 2.35 eV at 4° from c, 1.60 along b and 1.37 at 4° from the normal to the bc plane, with a root mean square of 1.82.", "The resistivity times λ is 30.9 × 10⁻¹⁶ Ω m² at 5° from c, 54.5 along b and 71.4 at 5° from the normal to the bc plane, with a harmonic mean of 46.4.", "The mean plasma frequency is 1.45 eV for the majority spin and 1.11 eV for the minority spin, which add in squares. In these sums the two spins have 0.40 and 0.11 states per eV and atom, with root-mean-square velocities of 2.56 and 3.68 × 10⁵ m/s. With one relaxation time, the current's spin polarisation is 26%, in favour of the majority spin.", "The remaining notes are on the crystal's structure and ground state.", "The magnetic order is undecided, since a rougher run with opposed spins, which are slight within the atomic spheres, ended near or below parallel spins and wasn't followed up. DFT often gives a metal weak moments that the real one lacks, so this one's may not be real."]}, "run_times": {"this_property": ["r²SCAN single point with band energies, 8 runs (11 atoms, 240 k-points, spin-polarised): from 34 s (bands at 64 k-points) to 66 s (bands at 628 k-points) on 16 vCPUs (AMD EPYC), summing to 6.7 min.", "BoltzTraP2, band interpolation and Boltzmann transport, 4 runs (11 atoms, 9 bands): from 3 s (180 irreducible k-points) to 12 s (1,256 irreducible k-points) on 4 vCPUs (Intel Xeon), summing to 23 s.", "Together these used 1.8 vCPU-hours."]}}